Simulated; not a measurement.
{"formula": "Ta3Fe", "space_group": "P2_1/m", "property": "plasma frequency and Fermi velocity", "method": {"name": "r²SCAN", "program": "The DFT code and BoltzTraP2 26.3.1", "known_error": "In our tests on 28 metals, its plasma frequencies missed the measured ones by 13% in the median and were mostly too high, most of all in the magnets Fe and FeSn, at 1.7 and 2.6 times the measured."}, "notes": ["BoltzTraP2 interpolated the bands from 486 irreducible k-points. The sums over the Fermi surface are at 300 K, without spin–orbit coupling. The plasma frequency is Drude's, unscreened. All electrons are taken to have one mean free path λ, which isn't calculated. Correlations that make electrons heavier are left out.", "These are the figures of the magnetic order that is given, and can change much with that order.", "The remaining notes are on the crystal's structure and ground state.", "r²SCAN puts the magnetic metals Cr, Fe and Co too low in energy beside many of their compounds, so one that has been made can seem unstable, most of all where that element is among its competing phases."], "caution": "The crystal's structure or ground state is in some doubt; see the notes after the results.", "structure": {"cell": {"a": 3.029, "b": 8.567, "c": 5.213, "beta": 103.9}, "sites": [["Ta", "2e", 0.0822, 0.25, 0.163], ["Ta", "4f", 0.3423, 0.0497, 0.7355], ["Fe", "2e", 0.775, 0.25, 0.5607]], "relaxed_in": "r²SCAN", "starting_structure": "a calculated one from the Alexandria database"}, "values": {"plasma_frequency_eV": 3.74, "rms_fermi_velocity_1e5_m_per_s": 3.85, "resistivity_times_mean_free_path_1e-16_ohm_m2": 14.2, "lowest_plasma_frequency_eV": 2.29, "highest_plasma_frequency_eV": 5.23, "resistivity_times_mean_free_path_along_best_axis_1e-16_ohm_m2": 7.71, "resistivity_times_mean_free_path_along_worst_axis_1e-16_ohm_m2": 32.7, "spin_polarisation_of_current_percent": -16}, "ground_state": {"method": "r²SCAN", "program": "dft", "energy_above_hull_meV_per_atom": 111, "magnetic_order": "ferromagnetic", "kind_of_order_is_decided_in_this_method": false}, "notes_on_the_results": {"notes": ["The plasma frequency is 5.23 eV at 2° from a, 3.07 along b and 2.29 at 2° from the normal to the ab plane, with a root mean square of 3.74.", "The resistivity times λ is 7.71 × 10⁻¹⁶ Ω m² at 2° from a, 19.8 along b and 32.7 at 2° from the normal to the ab plane, with a harmonic mean of 14.2.", "The mean plasma frequency is 2.42 eV for the majority spin and 2.85 eV for the minority spin, which add in squares. In these sums the two spins have 0.31 and 0.28 states per eV and atom, with root-mean-square velocities of 3.46 and 4.23 × 10⁵ m/s. With one relaxation time, the current's spin polarisation is 16%, in favour of the minority spin.", "The remaining notes are on the crystal's structure and ground state.", "Another structure of this formula, one from Alexandria in space group P4/mmm, lies 66 meV per atom below the crystal.", "The magnetic order is undecided, since the lowest states are too close to rank with confidence. DFT often gives a metal weak moments that the real one lacks, so this one's may not be real."]}, "run_times": {"this_property": ["r²SCAN single point with band energies, 3 runs (8 atoms, 720 k-points, spin-polarised): from 14 s (bands at 178 k-points) to 45 s (bands at 486 k-points) on 16 vCPUs, summing to 87 s.", "BoltzTraP2, band interpolation and Boltzmann transport, 2 runs (8 atoms, 14 bands): 5 s (178 irreducible k-points) and 5 s (486 irreducible k-points) on 4 vCPUs (AMD EPYC).", "Together these used 24 vCPU-minutes."]}}